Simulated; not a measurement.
{"formula": "PdAl4Ge", "space_group": "I4_1/amd", "property": "relaxed structure and formation energy", "method": {"name": "r²SCAN", "program": "dft", "known_error": "On alloys and other crystals with few anions or none in our tests, it missed measured formation enthalpies by 0.05 eV per atom and volumes by 1.5% on average. Its competing phases and elements may have used any of our builds. Put on one zero, their energies agreed within 0.13 meV per atom in nine of ten, but about one magnetic run in fifty ended in another state."}, "notes": ["A learned potential took the relaxation's first steps, and DFT finished it. No distortion of lower symmetry was looked for, except any that an order of spins or orbitals brings, so the crystal may be unstable against one.", "The hull is built from a list of measured and predicted phases of these elements, in the same method. Most of those were relaxed by a learned potential and then loosely by DFT, which in a few left the potential's cell as it was.", "In our tests the cohesive energies of 22 transition metals missed by 0.4 eV per atom on average, and a compound carries its elements' errors in proportion.", "The states at the Fermi level are averaged over about 0.1 eV.", "The formation energy is relative to fcc Pd (ferromagnetic in r²SCAN, unlike the real metal; the moments lower that metal by about 10 meV per Pd atom), fcc Al and diamond Ge.", "Our list of phases has no other structure of this formula, so none was compared."], "values": {"formation_energy_eV_per_atom": -0.333, "energy_above_hull_meV_per_atom": 3, "cohesive_energy_eV_per_atom": 4.06, "band_gap_eV": 0.0, "states_at_fermi_level_per_eV_per_atom": 0.21, "unenhanced_sommerfeld_coefficient_mJ_per_K2_per_mol_of_atoms": 0.5, "density_g_per_cm3": 4.46, "volume_Å3_per_atom": 17.82, "magnetic_order": "none", "dimensions_of_bonding": 3, "is_polar": false, "nearest_neighbours_Å": {"Pd–Al": 2.53, "Al–Ge": 2.65}, "neighbours": {"Pd": "8 Al at 2.53 Å [cube]", "Al": "2 Pd at 2.53 Å, 2 Ge at 2.65 Å and 6 Al at 2.80 to 3.21 Å", "Ge": "8 Al at 2.65 Å [cube]"}, "lowest_mixture_of_other_formulas": [{"formula": "Pd8Al21", "space_group": "I4_1/a", "share_of_atoms": 0.604, "formation_energy_eV_per_atom": -0.556, "structure_is_from": "the Materials Project"}, {"formula": "Al", "share_of_atoms": 0.229}, {"formula": "Ge", "share_of_atoms": 0.167}], "energy_above_that_mixture_meV_per_atom": 3}, "structure": {"origin_choice": 2, "cell": {"a": 6.009, "c": 11.843}, "sites": [["Pd", "4a", 0, 0.75, 0.125], ["Al", "16f", 0.2332, 0, 0], ["Ge", "4b", 0, 0.25, 0.375]], "relaxed_in": "r²SCAN", "before_relaxation": {"source": "a guess, made by putting other elements into another crystal's structure, and relaxing or resizing it with learned potentials", "space_group": "I4_1/amd", "origin_choice": 2, "cell": {"a": 5.998, "c": 11.86}, "sites": [["Pd", "4a", 0, 0.75, 0.125], ["Al", "16f", 0.2335, 0, 0], ["Ge", "4b", 0, 0.25, 0.375]]}}, "notes_on_the_results": {"notes": ["The relaxed crystal is itself among the listed phases, one built by analogy with a form of IrAl₄Ge.", "No moments survive from a start with parallel spins.", "Its electrons could fill whole bands, but these overlap the next by at least 1.20 eV."]}, "run_times": {"relaxation_and_ground_state": ["The learned potential PET-MAD, first guess at the structure, which DFT may not use (12 atoms): 9 s on 4 vCPUs (AMD EPYC).", "r²SCAN single point, 4 runs (12 atoms): from 9 s (147 k-points, light settings) to 15 s (432 k-points) on 4 vCPUs (AMD EPYC), summing to 48 s.", "r²SCAN relaxation, 2 runs (12 atoms, 4 steps): 7 s (200 k-points) and 10 s (432 k-points) on 16 vCPUs (AMD EPYC).", "r²SCAN single point with band energies (12 atoms, 200 k-points, bands at 112 k-points): 8 s on 16 vCPUs (AMD EPYC).", "Together these used 10 vCPU-minutes."]}}